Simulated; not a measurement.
{"formula": "CsDyMo2O8", "space_group": "P2/c", "property": "band gap", "method": {"name": "HSE06, without phonons or spin–orbit coupling", "program": "our DFT code"}, "notes": ["Real 4f levels can lie within the gap, and absorb light below it.", "Coordinates of k are in the reciprocal axes of the conventional cell.", "The remaining notes are on the crystal's structure and ground state.", "Dy is calculated as trivalent, with its 4f electrons held in the core, so their moment and levels are left out. Its PAW file is pslibrary's, regenerated with an added f projector that was set by agreement with VASP."], "structure": {"cell": {"a": 9.664, "b": 5.029, "c": 7.977, "beta": 93.07}, "sites": [["Cs", "2e", 0, 0.062, 0.25], ["Dy", "2f", 0.5, 0.9987, 0.25], ["Mo", "4g", 0.3066, 0.479, 0.4871], ["O", "4g", 0.1423, 0.3879, 0.9741], ["O", "4g", 0.3162, 0.2596, 0.3132], ["O", "4g", 0.3161, 0.2635, 0.6639], ["O", "4g", 0.4343, 0.2494, 0.9958]], "relaxed_in": "r²SCAN", "starting_structure": "a calculated one from the Materials Project"}, "values": {"band_gap_eV": 5.01, "gap_type": "direct", "valence_top_at": "zone-boundary point k = (0.5, 0, 0)", "conduction_bottom_at": "zone-boundary point k = (0.5, 0, 0)", "least_direct_gap_eV": 5.01}, "ground_state": {"method": "r²SCAN", "program": "our DFT code", "energy_above_hull_meV_per_atom": 0, "band_gap_eV": 3.93, "magnetic_order_without_4f_moments": "none"}, "notes_on_the_results": {"on_the_method": {"known_error": "In our tests on 35 oxides of early transition metals to which it gave over 4 eV, HSE06's gap was always wider than the measured one, mostly an edge of absorption, by 1.0 eV on average."}}, "run_times": {"this_property": ["Our DFT code, HSE06 single point with band energies (24 atoms, 18 k-points, bands at 7 k-points): 2.8 min on 16 vCPUs (AMD EPYC)."]}}